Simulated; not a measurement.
{"formula": "ZrRuP", "space_group": "P-62m", "property": "relaxed structure and formation energy", "method": {"name": "r²SCAN", "program": "dft", "known_error": "On compounds other than oxides and halides in our tests, it missed measured formation enthalpies by 0.06 eV per atom and volumes by 1.6% on average. Its competing phases and elements may have used any of our builds. Put on one zero, their energies agreed within 0.13 meV per atom in nine of ten, but about one magnetic run in fifty ended in another state."}, "notes": ["A learned potential took the relaxation's first steps, and DFT finished it. No distortion of lower symmetry was looked for, except any that an order of spins or orbitals brings, so the crystal may be unstable against one.", "The hull is built from a list of measured and predicted phases of these elements, in the same method. Most of those were relaxed by a learned potential and then loosely by DFT, which in a few left the potential's cell as it was.", "In our tests the cohesive energies of 22 transition metals missed by 0.4 eV per atom on average, and a compound carries its elements' errors in proportion.", "The states at the Fermi level are averaged over about 0.1 eV.", "A label such as P1 counts that element's sites, in the structure's order.", "The formation energy is relative to ω-Zr (lower in r²SCAN than its usual form), hcp Ru and black P (measured enthalpies usually start from red P or else from white P, which lies higher).", "A real form can lie above another if it is made at high pressure or temperature. DFT can also misrank two forms, as r²SCAN puts rutile above anatase, and hcp Co above bcc."], "values": {"formation_energy_eV_per_atom": -1.202, "energy_above_hull_meV_per_atom": 17, "cohesive_energy_eV_per_atom": 6.33, "band_gap_eV": 0.0, "states_at_fermi_level_per_eV_per_atom": 0.76, "unenhanced_sommerfeld_coefficient_mJ_per_K2_per_mol_of_atoms": 1.79, "density_g_per_cm3": 8.12, "volume_Å3_per_atom": 15.22, "magnetic_order": "none", "dimensions_of_bonding": 3, "is_polar": false, "nearest_neighbours_Å": {"Ru–P": 2.47, "Zr–P": 2.68}, "neighbours": {"Zr": "5 P (1 at 2.68 and 4 at 2.72 Å), 6 Ru (2 at 2.90 and 4 at 3.01 Å) and 4 Zr at 3.35 Å", "Ru": "4 P (2 at 2.47 and 2 at 2.48 Å), 2 Ru at 2.73 Å and 6 Zr (2 at 2.90 and 4 at 3.01 Å) [RuP₄ tetrahedron, angles 97 to 115°]", "P1": "6 Ru at 2.47 Å and 3 Zr at 2.68 Å [PRu₆Zr₃ tricapped trigonal prism]", "P2": "3 Ru at 2.48 Å and 6 Zr at 2.72 Å [PRu₃Zr₆ tricapped trigonal prism]"}, "lowest_mixture_of_other_formulas": [{"formula": "Zr2Ru12P7", "space_group": "P-6", "share_of_atoms": 0.412, "formation_energy_eV_per_atom": -0.795, "structure_is_by_analogy": true}, {"formula": "ZrP", "space_group": "P6_3/mmc", "share_of_atoms": 0.392, "formation_energy_eV_per_atom": -1.557, "structure_is_from": "the Materials Project"}, {"formula": "ZrRu", "space_group": "Pm-3m", "share_of_atoms": 0.196, "formation_energy_eV_per_atom": -0.72, "structure_is_from": "the Materials Project"}], "energy_above_that_mixture_meV_per_atom": -123}, "measured": ["The measured Debye temperature is 345 K, from the heat capacity (quoted by Bağcı et al., Physical Review B, 2019).", "The measured superconducting critical temperature is 13.02 K, the onset, at 1% of the transition, by ac magnetic susceptibility, on an arc-melted and annealed polycrystal (Barz et al., Proceedings of the National Academy of Sciences of the United States of America, 1980).", "Measured: band gap 0 eV (hexagonal ZrRuSi type (ordered Fe2P), a metal, no gap)."], "structure": {"cell": {"a": 6.443, "c": 3.811}, "sites": [["Zr", "3f", 0.4165, 0, 0], ["Ru", "3g", 0.7552, 0, 0.5], ["P", "1a", 0, 0, 0], ["P", "2d", "1/3", "2/3", 0.5]], "relaxed_in": "r²SCAN", "before_relaxation": {"source": "a calculated one from the Materials Project", "space_group": "P-62m", "cell": {"a": 6.454, "c": 3.801}, "sites": [["Zr", "3f", 0.4159, 0, 0], ["Ru", "3g", 0.7556, 0, 0.5], ["P", "1a", 0, 0, 0], ["P", "2d", "1/3", "2/3", 0.5]]}}, "notes_on_the_results": {"notes": ["Through its 5 P, Zr shares edges with 6 Zr and 6 Ru, and corners with 10 Zr (Zr–P–Zr 120 to 138°) and 6 Ru. Through its 4 P, Ru shares edges with 6 Zr and 2 Ru, and corners with 6 Zr and 10 Ru (Ru–P–Ru 101 to 143°).", "The crystal lies 17 meV per atom above another structure of this formula, one from the Materials Project in space group Pnma. That structure has a formation energy of −1.219 eV per atom and 15.3 Å³ per atom, and is listed with 12 atoms in its primitive cell. On its own mesh of k-points, that structure's gap is zero in r²SCAN. The Materials Project or the COD lists a sample in that space group.", "The relaxed crystal is itself among the listed phases, one from the Materials Project, and the Materials Project or the COD lists a sample in its space group.", "No lower state came from starting with parallel or opposed spins."]}, "run_times": {"relaxation_and_ground_state": ["r²SCAN single point, 9 runs: from 6 s (9 atoms, 360 k-points, light settings) to 21 s (18 atoms, 180 k-points, spin-polarised, light settings) on 4 vCPUs (AMD EPYC), summing to 2.2 min.", "r²SCAN single point, 3 runs (18 atoms, spin-polarised, light settings): from 18 s (162 k-points) to 22 s (180 k-points) on 16 vCPUs (AMD EPYC), summing to 60 s.", "r²SCAN relaxation (9 atoms, 360 k-points, 5 steps): 23 s on 4 vCPUs (AMD EPYC).", "r²SCAN single point with band energies (9 atoms, 360 k-points, bands at 144 k-points): 18 s on 4 vCPUs (AMD EPYC).", "Together these used 28 vCPU-minutes."]}}